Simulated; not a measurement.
{"formula": "Zn2SiTe4", "space_group": "I-42m", "property": "refractive index and optical absorption", "method": {"name": "r²SCAN+rVV10 by independent particles, moved to HSE06's gap, without excitons, local fields, phonons or spin–orbit coupling", "program": "dft", "known_error": "In our tests on 54 crystals with direct gaps over 1.2 eV, it missed the refractive index measured below the gap by 3% on average, while Abbe numbers were about a quarter too high, and absorption near the edge was often only half the measured."}, "notes": ["If p, d or f levels of Te form a band edge, spin–orbit coupling mixes them, which can brighten a weak or forbidden transition, though not one that parity forbids.", "The onsets share the error of HSE06's gap. In our tests on 150 semiconductors to which it gave 1 to 4 eV, HSE06 missed the measured gap by 0.3 eV on average, and was up to about 1 eV too narrow in ionic ones.", "Coordinates of k are in the reciprocal axes of the conventional cell.", "The remaining notes are on the crystal's structure and ground state.", "The gap in r²SCAN+rVV10 is typically 20 to 30% too narrow, by our tests.", "With spin–orbit coupling a gap in r²SCAN+rVV10 is usually too narrow, so it needn't be nearer the real one than the gap without."], "caution": "Some of these results are doubtful; see the notes after them.", "structure": {"cell": {"a": 6.09, "c": 11.241}, "sites": [["Zn", "4d", 0, 0.5, 0.25], ["Si", "2a", 0, 0, 0], ["Te", "8i", 0.2474, 0.2474, 0.3856]], "relaxed_in": "r²SCAN+rVV10", "starting_structure": "a calculated one, made by putting other elements into a structure from the Materials Project or the Crystallography Open Database and relaxing it with the learned potential PET-OMat"}, "values": {"refractive_index_at_long_wavelengths": 2.85, "electronic_permittivity": 8.13, "refractive_index_at_589_nm": 3.22, "refractive_index_at_589_nm_by_polarisation": {"across c": 3.21, "along c": 3.23}, "birefringence_at_long_wavelengths": 0.017, "birefringence_at_589_nm": 0.016, "abbe_number": null, "onset_of_direct_absorption_at_1_per_μm_eV": 2.56, "onset_above_band_gap_eV": 0.61, "onset_of_direct_absorption_at_10_per_μm_eV": 2.65, "direct_absorption_at_589_nm_per_μm": 0, "efficiency_of_an_ideal_solar_cell_0.5_μm_thick_by_direct_absorption_percent": 8.9}, "ground_state": {"method": "r²SCAN+rVV10", "program": "dft", "energy_above_hull_meV_per_atom": 13, "magnetic_order": "none"}, "notes_on_the_results": {"notes": ["Every transition is moved up by 0.44 eV, which makes the least direct gap 2.30 eV, as in HSE06. The band gap in HSE06 is 1.96 eV, and without phonons nothing is absorbed between the two.", "The transition across r²SCAN+rVV10's least direct gap, at the zone-boundary point k = (0.5, 0.5, 0), is weak: its Kane energy 2|p|²/m is 0.05 eV, as a mean over polarisations (0.07 across c and 0.00 along c). The first transition at that point whose mean Kane energy is 1 eV or more lies 0.44 eV higher.", "The polarisations' onsets lie close together: their spread, from where one reaches 1 per μm to where all do, is 0.04 eV.", "Up to 9 eV, the mean ε₂, smoothed, has a peak of 16 at 4.6 eV.", "The mean index rises by 0.5669 from 656 to 486 nm, for an Abbe number of 3.9, which doesn't count, since the crystal absorbs at or near those wavelengths.", "Sunlight (AM1.5G) offers 15.5 mA/cm² above the band gap of 1.96 eV, of which a film 500 nm thick on a mirror, with no reflection at its front, absorbs 5.9 by direct transitions. With only the radiative loss of a perfect absorber with that gap, a film's efficiency would be 8.9%. With so indirect a gap a real film also absorbs with a phonon's help, as silicon does, and could be far more efficient.", "Spin–orbit coupling, which is left out, narrows the least direct gap by 0.06 eV, and may move the onsets by as much."]}, "run_times": {"this_property": ["HSE06 single point with band energies (7 atoms, 75 k-points, bands at 7 k-points): 24 s on 16 vCPUs (AMD EPYC).", "r²SCAN+rVV10 single point with independent-particle optics, 2 runs (7 atoms, 75 k-points): 27 s (1 k-point for the optics, 14 empty bands) and 1.8 min (38 empty bands) on 4 vCPUs (AMD EPYC).", "Together these used 15 vCPU-minutes."]}}